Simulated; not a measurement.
{"formula": "C22H28N6O8Zn", "space_group": "P-1", "property": "spin–orbit splittings at the band edges", "method": {"name": "r²SCAN with spin–orbit coupling", "program": "dft", "known_error": "In our tests on 11 semiconductors with no atom heavier than tellurium, r²SCAN's split-off energies were typically 5% under the measured ones (in Carrier and Wei, arXiv:cond-mat/0403409), while its gaps are usually too narrow, and its spin splittings have had only one test against measurement (Sakano et al., arXiv:1205.3005)."}, "notes": ["The bands, and so the gap, were made self-consistent with spin–orbit coupling, with no atom moved.", "The crystal has an inversion, which with time reversal keeps every level twofold, so no band's spins are split.", "Coordinates of k are in the reciprocal axes of the conventional cell.", "The remaining notes are on the crystal's structure and ground state.", "The gap in r²SCAN+rVV10 is typically 20 to 30% too narrow, by our tests."], "structure": {"cell": {"a": 6.164, "b": 6.92, "c": 13.536, "alpha": 89.47, "beta": 81.11, "gamma": 75.9}, "sites": [["N", "2i", 0.1626, 0.9905, 0.8522], ["N", "2i", 0.2308, 0.9446, 0.6912], ["N", "2i", 0.4364, 0.8893, 0.7214], ["H", "2i", 0.0088, 0.3386, 0.075], ["H", "2i", 0.0797, 0.4385, 0.202], ["H", "2i", 0.0666, 0.8349, 0.4183], ["H", "2i", 0.1098, 0.9404, 0.2349], ["H", "2i", 0.1356, 0.068, 0.407], ["H", "2i", 0.2136, 0.2999, 0.9904], ["H", "2i", 0.2552, 0.3901, 0.3499], ["H", "2i", 0.307, 0.6556, -0.0153], ["H", "2i", 0.268, 0.7585, 0.5688], ["H", "2i", 0.3382, 0.734, 0.0904], ["H", "2i", 0.3468, 0.986, 0.5444], ["H", "2i", 0.3852, 0.3421, 0.4703], ["H", "2i", 0.4376, 0.7023, 0.3768], ["H", "2i", 0.5143, 0.8892, 0.868], ["Zn", "1a", 0, 0, 0], ["C", "2i", 0.0097, 0.9914, 0.4432], ["C", "2i", 0.0253, 0.5167, 0.7263], ["C", "2i", 0.0519, 0.4841, 0.546], ["C", "2i", 0.0684, 0.0048, 0.7694], ["C", "2i", 0.0753, 0.4578, 0.3591], ["C", "2i", 0.2192, 0.9184, 0.5861], ["C", "2i", 0.257, 0.4324, 0.7208], ["C", "2i", 0.2828, 0.3924, 0.5418], ["C", "2i", 0.3699, 0.4088, 0.8124], ["C", "2i", 0.3834, 0.3675, 0.6273], ["C", "2i", 0.3877, 0.9192, 0.8191], ["O", "2i", 0.143, 0.234, 0.0465], ["O", "2i", 0.2498, 0.4815, 0.8951], ["O", "2i", 0.2893, 0.7765, 0.0249], ["O", "2i", 0.4253, 0.6815, 0.1974]], "relaxed_in": "r²SCAN+rVV10", "starting_structure": "a measured one from the Crystallography Open Database"}, "values": {"r²SCAN_gap_without_the_coupling_eV": 3.03, "r²SCAN_gap_with_the_coupling_eV": 3.03, "valence_top_at": "zone-boundary point k = (0.5, 0, 0.5)", "conduction_bottom_at": "zone-boundary point k = (0.5, 0, 0)", "valence_spin_splitting_meV": 0, "valence_spin_splitting_coefficient_α_eV_Å": 0, "conduction_spin_splitting_meV": 0, "conduction_spin_splitting_coefficient_α_eV_Å": 0}, "ground_state": {"method": "r²SCAN+rVV10", "program": "dft", "energy_above_hull_meV_per_atom": 160, "magnetic_order": "none"}, "notes_on_the_results": {"notes": ["Without the coupling, neither edge is a threefold level that lies clear of the other bands, so no split-off energy is given.", "The remaining notes are on the crystal's structure and ground state.", "Its volume ends 6% smaller than in the measured structure from which it began. The calculation leaves out thermal and zero-point expansion."]}, "run_times": {"this_property": ["r²SCAN single point, 2 runs (65 atoms): 12 s (24 k-points) and 26 s (80 k-points) on 16 vCPUs (AMD EPYC).", "r²SCAN single point with band energies, 3 runs (65 atoms, 24 k-points): from 15 s (bands at 15 k-points) to 41 s (bands at 111 k-points) on 16 vCPUs (AMD EPYC), summing to 76 s.", "r²SCAN+SOC single point with band energies (65 atoms, 24 k-points, with a search for the band edges over many further k-points): 40 s on 16 vCPUs (AMD EPYC).", "Together these used 41 vCPU-minutes."]}}